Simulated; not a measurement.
{"formula": "Pd2PtTe2", "space_group": "Ibam", "property": "band gap", "method": {"name": "HSE06, without phonons or spin–orbit coupling", "program": "dft", "known_error": "In our tests HSE06 closed several narrow gaps, of up to 0.3 eV, and an optical one of 0.75 eV. A zero can also be false where the real crystal has a lower symmetry."}, "notes": ["The calculation keeps the crystal's symmetry, so it could miss a gap that needs orbitals or charges to order, or atoms to pair."], "values": {"band_gap_eV": 0.0, "band_gap_with_spin_orbit_eV": null}, "structure": {"cell": {"a": 6.537, "b": 11.082, "c": 5.54}, "sites": [["Pd", "8j", 0.1431, 0.3909, 0], ["Pt", "4a", 0, 0, 0.25], ["Te", "8j", 0.2468, 0.1486, 0]], "relaxed_in": "r²SCAN", "starting_structure": "a calculated one from the Alexandria database"}, "ground_state": {"method": "r²SCAN", "program": "dft", "energy_above_hull_meV_per_atom": 78, "band_gap_eV": 0.0, "band_gap_with_spin_orbit_eV": 0.0, "magnetic_order": "none"}, "notes_on_the_results": {"notes": ["HSE06 with spin–orbit coupling wasn't run, since so plain a metal would have no gap with it either."]}, "run_times": {"this_property": ["HSE06 single point with band energies (10 atoms, 75 k-points, bands at 13 k-points): 28 s on 16 vCPUs (AMD EPYC).", "HSE06 single point (10 atoms, 75 k-points): 17 s on 16 vCPUs (AMD EPYC).", "Together these used 12 vCPU-minutes."]}}